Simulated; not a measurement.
{"formula": "Cs2US2Cl2", "space_group": "I4/mmm", "property": "band gap", "method": {"name": "HSE06, without phonons or spin–orbit coupling", "program": "dft", "known_error": "We have no test on such magnets, and in our tests on four magnetic dioxides of actinides HSE06 missed the measured gap by 0.3 eV on average."}, "notes": ["Whether the gap is direct is judged in the zone of the magnetic cell, which is twice as large as the crystal's primitive cell and folds its bands.", "HSE06 with spin–orbit coupling isn't set up here for magnets.", "Spin–orbit coupling, which is left out, splits a partly filled f shell, and may change this gap markedly.", "The remaining notes are on the crystal's structure and ground state.", "A partly filled 5f shell has several states in r²SCAN, and a calculation can end in one that is up to 0.1 eV per atom above the lowest, with another gap and another ranking of the magnetic orders.", "The ground state's moments on uranium are the spins alone, without the orbital moments that spin–orbit coupling brings. The real moments on uranium, and their order, may be quite different, or they may vanish.", "r²SCAN puts the filled 5f levels of uranium too high and the empty ones too low, so the real gap may be much wider than r²SCAN's.", "r²SCAN+rVV10 can choose the wrong magnetic order, or give one to a crystal that really has none."], "values": {"band_gap_eV": 2.49, "gap_type": "indirect", "least_direct_gap_eV": 2.57, "band_gap_with_spin_orbit_eV": null}, "structure": {"cell": {"a": 5.291, "c": 17.426}, "sites": [["Cs", "4e", 0, 0, 0.358], ["U", "2a", 0, 0, 0], ["S", "4c", 0, 0.5, 0], ["Cl", "4e", 0, 0, 0.1588]], "relaxed_in": "r²SCAN+rVV10", "starting_structure": "a calculated one from the Alexandria database"}, "ground_state": {"method": "r²SCAN+rVV10", "program": "dft", "energy_above_hull_meV_per_atom": null, "band_gap_eV": 0.9, "magnetic_order": "antiferromagnetic"}, "notes_on_the_results": {"notes": ["HSE06 was started in more than one way, since it can stay in whichever state of an open shell it begins with.", "The run that is given began from the filling of the orbitals that the r²SCAN+rVV10 ground state began from.", "It ends 1.4 meV per atom below the state that HSE06 reaches from r²SCAN+rVV10's moments alone, on the same structure.", "The remaining notes are on the crystal's structure and ground state.", "The f electrons can settle in several states here, and a plain start needn't reach the lowest. So after a first relaxation and search of the magnetic orders, the DFT code searched for it, on coarse settings and with no symmetry imposed. The r²SCAN+rVV10 structure and order were then found again, starting from that search's orbitals, which may have less symmetry than the structure that is given. A lower state may still exist, as in a larger cell. The crystal isn't compared with competing phases, since their orbitals weren't searched in that way. The ground state wasn't run with spin–orbit coupling, since such a run can't be started from chosen orbitals here."]}, "run_times": {"this_property": ["HSE06 single point with band energies (14 atoms, 3×3×3 k-mesh, bands at 7 k-points, spin-polarised): 28 min on 16 vCPUs (Intel Xeon).", "HSE06 single point with band energies, 3 runs (14 atoms, 3×3×3 k-mesh, bands at 7 k-points, spin-polarised): 6.4 to 12 min each on 32 vCPUs (Intel Xeon), summing to 26 min.", "PBEsol+U single point (14 atoms, 6 k-points, spin-polarised): 23 s on 4 vCPUs (Intel Xeon).", "PBEsol+U single point (14 atoms, 6 k-points, spin-polarised): 6 s on 16 vCPUs (Intel Xeon).", "PBEsol+U search for the lowest filling of the orbitals (14 atoms, 6 k-points, spin-polarised, light settings): 3.7 min on 4 vCPUs (Intel Xeon).", "Together these used 22 vCPU-hours."]}}